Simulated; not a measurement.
{"formula": "Cs2VBr5", "space_group": "I4mm", "property": "magnetocrystalline anisotropy and orbital moments", "method": {"name": "r²SCAN with spin–orbit coupling, in the projected form, by second variation", "program": "dft", "known_error": "Our tests hardly cover such a crystal, and so don't give its error. r²SCAN has no unique form for spins that can tilt. On 60 random magnets with small cells, in the DFT code but with older PAW data and coarser k-meshes, the spin–orbit part in its multicollinear form, which we trust less, differed from the projected form's by a median of 21%, and had the other sign for 6. In the projected form, second variation came within 10% of self-consistent runs for 56 of the 58 of those that had both."}, "notes": ["These values belong to the calculated collinear order, which may well not be the real one, and another order would have others.", "None of the insulators with first-row d³ or high-spin d⁵ ions that we set against measurement had a measured anisotropy over 0.3 meV per magnetic atom. Where the calculated one was larger, PBE and r²SCAN have differed by as much as a factor of two or three.", "The anisotropy is for 0 K, and includes the dipolar energy. We haven't tested the orbital moments against measurements.", "An element's sites are numbered as they come in the structure.", "The remaining notes are on the crystal's structure and ground state.", "In our tests on five chlorides and bromides, the gap in r²SCAN with a U was up to 1.5 eV too narrow.", "r²SCAN+U+rVV10 can choose the wrong magnetic order, or give one to a crystal that really has none."], "caution": "Some of these results are doubtful; see the notes after them.", "structure": {"cell": {"a": 7.824, "c": 9.928}, "sites": [["Cs", "4b", 0, 0.5, 0], ["V", "2a", 0, 0, 0.2072], ["Br", "2a", 0, 0, 0.9672], ["Br", "8c", 0.224, 0.224, 0.2525]], "relaxed_in": "r²SCAN+U+rVV10 (U = 1 eV on V)", "starting_structure": "a calculated one from the Alexandria database"}, "values": {"anisotropy_constant_MJ_per_m3": 0.21, "anisotropy_energy_meV_per_magnetic_atom": 0.41, "easy_axis": "c", "hard_axis": "b", "direction_is_clear_of_the_known_error": null, "spin_magnetisation_T": 0.08, "orbital_moments_μB": {"spins along c": {"V": -0.022, "Br1": 0.006}, "spins along a": {"V": -0.033, "Br1": 0.005}}}, "ground_state": {"method": "r²SCAN+U+rVV10", "program": "dft", "energy_above_hull_meV_per_atom": 66, "magnetic_order": "ferromagnetic", "kind_of_order_is_decided_in_this_method": false}, "notes_on_the_results": {"notes": ["These values may be far off, even in sign, since it is an insulator whose V has 2 of one spin's d orbitals, and none of the other's, over 80% full.", "Spin–orbit coupling is added to the collinear state by second variation. In r²SCAN the spin moments within atomic spheres are V 1.74 μB. This calculation leaves out the U, so its moments and gap differ from the ground state's. Without spin–orbit coupling, and on a rough k-mesh, the gap is about 1.0 eV.", "The easiest direction comes out as c. Spins along a cost 0.41 meV per magnetic atom more, and along b, the hardest, 0.58. The barrier between the first two is K = 0.214 MJ/m³.", "In meV per magnetic atom, the energy along a less that along c is made of +0.41 from spin–orbit coupling in second variation and +0.00 from the dipolar fields between the atoms (without a sample's shape). Half the change in each element's spin–orbit energy is Cs −0.01, V +0.05, Br +0.35. That splits what two elements cause together equally between them, and would add up to the first part if second order were exact.", "Orbital moments are means over a site's atoms, projected on orthogonalised (Löwdin) atomic orbitals, in second variation, and positive where parallel to the atom's spin.", "The anisotropy field 2|K|/M would be 7.0 T and the hardness 6.77, but no field, magnetic hardness or energy product is given as a value where μ₀M is under 0.2 T.", "The dipolar part is summed over the spin density of the run without spin–orbit coupling. It leaves out each atom's field on itself, taking an atom to be all the points that lie nearest to it.", "In its projected form, r²SCAN sees the spin density only along the direction that is being tested, so a tilt of the spins away from that direction has no exchange field.", "The finest k-mesh has 512 points, with a smearing of 0.05 eV. The directions are compared by their free energies at that smearing. The PAW data and the cutoff, of 429 eV, are the defaults of the DFT code.", "The remaining notes are on the crystal's structure and ground state.", "The magnetic order is undecided, since the lowest states are too close to rank with confidence. The spins lie 7.4 Å or more apart and hardly couple, so they would be paramagnetic at all but the lowest temperatures.", "The gap depends on the order: in r²SCAN+U+rVV10 and on the same k-points, another state, with opposed spins and no net moment, has a gap that is 0.07 eV wider."]}, "run_times": {"this_property": ["r²SCAN single point, 2 runs (8 atoms, spin-polarised): 10 s (3×3×3 k-mesh) and 16 s (4×4×4 k-mesh) on 4 vCPUs (Intel Xeon).", "NumPy and SciPy, dipolar sum over the spin density: 6 s on 4 vCPUs (Intel Xeon).", "r²SCAN single point with force-theorem magnetic anisotropy, continued from the converged state (8 atoms, 4×4×4 k-mesh, 8×8×8 k-mesh for the non-self-consistent bands, spin-polarised): 87 s on 4 vCPUs (Intel Xeon).", "Together these used 7.9 vCPU-minutes."]}}